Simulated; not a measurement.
{"formula": "Ba2MgUO6", "space_group": "Fm-3m", "property": "infrared spectrum", "method": {"name": "r²SCAN, from the harmonic vibrations at Γ and the Born charges", "program": "dft", "known_error": "In our tests of r²SCAN on 200 measured infrared and Raman lines of 41 crystals, half of the frequencies were within 1.6% and nine in ten within 7%, soft ones worst, but no intensity was compared with a measurement."}, "notes": ["By symmetry, the optical modes are A1g + Eg + 2T2g, seen in Raman spectra alone; 4T1u, seen in infrared spectra alone; and T1g + T2u, seen in neither.", "Only a few kinds of bond are examined in naming a mode's motion, so it may also stretch others.", "The lines are at their harmonic, transverse frequencies, and a negative one is imaginary. Stability away from Γ wasn't calculated. Intensities are areas, averaged over directions and for a mole of the formula as it's written. A relative one has the largest as 100, and is null where symmetry forbids the line. Only the main shares of the kinetic energy are given.", "In our test on UO₂F₂, two programs' U–O stretches differed by 5 to 7%.", "The values leave out spin–orbit coupling.", "The remaining notes are on the crystal's structure and ground state.", "Where empty 5f levels set the gap, that in r²SCAN can be far narrower than a hybrid functional's, and we haven't tested it against measurement.", "With spin–orbit coupling a gap in r²SCAN is usually too narrow, so it needn't be nearer the real one than the gap without."], "caution": "Some of these results are doubtful; see the notes after them.", "values": {"infrared_active_lines": 4, "strongest_line_cm-1": 568, "its_intensity_km_per_mol": 3197, "total_intensity_km_per_mol": 7659, "highest_polar_longitudinal_frequency_cm-1": 676, "lines": [{"frequency_cm-1": -6, "symmetry": "T1g", "relative_intensity": null, "raman_active": false, "kinetic_energy": "O 100%"}, {"frequency_cm-1": 101, "symmetry": "T2g", "relative_intensity": null, "raman_active": true, "kinetic_energy": "Ba 99%"}, {"frequency_cm-1": 107, "symmetry": "T1u", "relative_intensity": 26, "raman_active": false, "kinetic_energy": "Ba 56%, U 26%, O 16%"}, {"frequency_cm-1": 230, "symmetry": "T2u", "relative_intensity": null, "raman_active": false, "kinetic_energy": "O 100%"}, {"frequency_cm-1": 269, "symmetry": "T1u", "relative_intensity": 42, "raman_active": false, "kinetic_energy": "O 67%, U 28%"}, {"frequency_cm-1": 314, "symmetry": "T1u", "relative_intensity": 71, "raman_active": false, "kinetic_energy": "Mg 90%", "motion": "stretches Mg–O"}, {"frequency_cm-1": 344, "symmetry": "T2g", "relative_intensity": null, "raman_active": true, "kinetic_energy": "O 99%"}, {"frequency_cm-1": 406, "symmetry": "Eg", "relative_intensity": null, "raman_active": true, "kinetic_energy": "O 100%", "motion": "stretches U–O and Mg–O"}, {"frequency_cm-1": 568, "symmetry": "T1u", "relative_intensity": 100, "raman_active": false, "kinetic_energy": "O 92%", "motion": "stretches U–O"}, {"frequency_cm-1": 751, "symmetry": "A1g", "relative_intensity": null, "raman_active": true, "kinetic_energy": "O 100%", "motion": "stretches U–O and Mg–O"}]}, "structure": {"cell": {"a": 8.391}, "sites": [["Ba", "8c", 0.25, 0.25, 0.25], ["Mg", "4a", 0, 0, 0], ["U", "4b", 0.5, 0.5, 0.5], ["O", "24e", 0.2518, 0, 0]], "relaxed_in": "r²SCAN", "starting_structure": "a calculated one from the Materials Project"}, "measured": ["The measured highest Raman-active phonon that isn't an LO mode is 753 cm⁻¹, by Raman scattering (Liegeois-Duyckaerts and Tarte, Spectrochimica Acta Part A, 1974).", "A measured frequency includes anharmonicity, which a harmonic one leaves out, and a mode that the measurement doesn't see can lie higher."], "ground_state": {"method": "r²SCAN", "program": "dft", "energy_above_hull_meV_per_atom": 0, "magnetic_order": "none"}, "notes_on_the_results": {"notes": ["The Born charges, as means over directions and each element's atoms, are 2.73 for Ba, 2.85 for Mg, 5.03 for U and −2.22 for O. A line's dipole needn't follow from the mean Born charges, since their principal values run from −3.30 to −1.68 for O. A flat surface's strongest phonon polariton, at which the permittivity is −1, lies at 651 cm⁻¹.", "The lowest vibration at Γ, at 6i cm⁻¹, is too near zero to tell whether the crystal would distort."]}, "run_times": {"this_property": ["r²SCAN DFPT Γ-point phonons, permittivity and Born charges with their ground state (10 atoms, 5×5×5 k-mesh, 6×6×6 k-mesh for the field's response in a reduced basis, 10×10×10 k-mesh for the sum of the electric susceptibility): 1.8 min on 16 vCPUs (AMD EPYC)."]}}